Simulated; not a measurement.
{"formula": "Pd8Sn2Se", "space_group": "C2/m", "property": "optical response and colour of a metal", "method": {"name": "r²SCAN", "program": "dft", "known_error": "In our tests on 21 metals, its reflectance near 633 nm missed the measured one by 4 percentage points in the median, but by 19 to 28 in copper, TiN and AuAl₂, and in an earlier test by 38 in VN."}, "notes": ["The spectrum is that of independent particles, without local fields or spin–orbit coupling. The free electrons' damping isn't calculated, but taken as 0.1 eV. The transitions between bands are smeared by 0.1 eV, and their lifetimes, which would smooth peaks and dips, are left out.", "A reflectance is a flat surface's at normal incidence, and the colour is that of its mirror reflection in daylight. They and ε are means over polarisations. The film is free-standing and has that mean ε, and the sunlight is AM1.5G. The sphere is far smaller than the wavelength, and a value for a range is a mean over photon energy.", "The lowest plasmon is taken as the first energy at which ε₁ rises through zero with an ε₂ under 2, or under 5 if that zero is sharp."], "structure": {"cell": {"a": 14.903, "b": 4.548, "c": 5.745, "beta": 111.01}, "sites": [["Pd", "4i", 0.1252, 0, 0.4091], ["Pd", "4i", 0.1494, 0, 0.9158], ["Pd", "4i", 0.3083, 0, 0.7755], ["Pd", "4i", 0.4936, 0, 0.241], ["Sn", "4i", 0.3208, 0, 0.3149], ["Se", "2a", 0, 0, 0]], "relaxed_in": "r²SCAN", "starting_structure": "a calculated one from the Alexandria database"}, "values": {"unscreened_plasma_energy_of_free_electrons_eV": 4.13, "least_unscreened_plasma_energy_over_polarisations_eV": 2.58, "polarisation_of_plasmon_and_onset": "in the direction in which the crystal conducts best", "lowest_plasmon_eV": null, "interband_onset_eV": null, "reflectance_percent": {"450 nm": 48, "550 nm": 57, "633 nm": 60, "650 nm": 60}, "permittivity_at_633_nm": {"ε1": -5.9, "ε2": 20}, "interband_ε2": {"0.5 eV": 50, "0.75 eV": 36, "1 eV": 33, "1.25 eV": 29, "1.5 eV": 27, "2 eV": 19, "3 eV": 9.2, "5 eV": 5.9}, "plasmonic_quality_−ε1/ε2_at_633_nm": 0.3, "colour_CIELAB": {"L*": 80, "a*": 0, "b*": 8, "C*": 8}, "sunlight_absorbed_by_an_opaque_piece_percent": 40, "daylight_through_a_10_nm_film_percent": 28, "width_of_hyperbolic_range_eV": 0.0, "absorption_of_a_small_sphere_in_water_um2_per_um3": {"400 to 700 nm": 21, "700 to 1350 nm": 5.1}, "mean_interband_ε2_from_800_to_2500_nm": 33}, "ground_state": {"method": "r²SCAN", "program": "dft", "energy_above_hull_meV_per_atom": 62, "magnetic_order": "none"}, "notes_on_the_results": {"notes": ["The free electrons' plasma energy is 4.13 eV (5.6 along b, 3.6 nearly perpendicular to the ab plane and 2.6 at 6° from a). The plasmon is given for light polarised in the direction in which the crystal conducts best. That polarisation's ε₁ first rises through zero at 2.93 eV, but with an ε₂ of 8.8 that is too damped to count as a plasmon. That polarisation has no plasmon up to 24 eV.", "For light polarised in the direction in which the crystal conducts best, the ε₂ of the transitions between bands is already over 1 at 0.3 eV, the lowest energy that is looked at, so no onset is given.", "At 633 nm, depending on the polarisation, the reflectance runs from 57 to 62%, a contrast of 5 points.", "The absorption of a small sphere of it in water has no strong, clear peak between 0.5 and 5 eV, but rises to 66 μm² per μm³ by 5 eV. The sphere's plasmon needs ε₁ near −3.5 and a small ε₂.", "From 0.38 eV to 1.53 eV, ε₁ is negative for one polarisation and positive for another, and that is the widest of several such stretches. But to count as hyperbolic it has to be larger in size than ε₂ in both, and no such range is 0.05 eV wide. Within that stretch it comes nearest at 0.79 eV, where ε is −43 + 33i along b and 20 + 44i at 3° from a."]}, "run_times": {"this_property": ["r²SCAN single point with independent-particle optics (11 atoms, 320 k-points, 80-point k-mesh for the optics, 191 bands, k·p interpolation between the k-points): 2.0 min on 16 vCPUs (Intel Xeon)."]}}